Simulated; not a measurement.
{"material": "amorphous Ti₀.₇Ga₀.₃O₁.₈₅ on 4H-SiC", "family": "amorphous insulators on GaN and silicon carbide", "design": {"channel": "4H-SiC", "host": "Ti", "guest": "Ga", "share": 0.3, "nitrogen": 0}, "what": "one periodic stack of amorphous Ti₀.₇Ga₀.₃O₁.₈₅ and 4H-SiC(0001), with two interfaces", "formula": "Ga10Ti24C120H24O75Si120", "method": "Quenched from the melt with the learned potential PET-MAD, and partly relaxed in r²SCAN with the channel's inner planes held. The barriers use this stack's line-up, HSE06 edges for the channel, and dielectric-dependent PBE0 edges for the vibrating glass. The channel is two mirrored halves, whose backs are capped with hydrogen and face each other across a gap.", "check_against_measurements": {"summary": "Barriers for holes were compared with 18 photoemission values from three groups, mostly of simple oxides on GaN. A change of insulator within one group's values was 0.63 eV off, against 1.03 eV for predicting no change, but among the metal oxides alone it was hardly better than predicting no change. Barriers for electrons failed the same check (1.6 eV off, no better than no change), and oxynitrides, the interface's own dipole and the other properties are unchecked.", "properties": {"barrier for holes": {"bar": "missed, with an error in a change of 0.63 eV, where 0.5 was allowed and predicting no change gives 1.03", "least_change_taken_as_resolved": "0.65 eV"}}, "failed": {"barrier for electrons": "an error in a change of 1.63 eV, against a bar of 0.50 and 1.60 for predicting no change"}}, "known_limit": "Against 12 measured cases on GaN and SiC, ten of this method's conduction edges were within about 0.8 eV, as often high as low. MgO's was about 3 eV too low, and that of an oxide of Al and Ti 1.5 eV too high. So a change in the barrier for electrons between insulators was no better than predicting none.", "caveats": ["By our own rule, a cell is partly crystallised if its cations' strongest Bragg peak is over half a perfect crystal's. Glassy ones have 0.15 to 0.4 of it, and some lie between.", "The hybrid's gaps of these glasses can miss those of real films by about 2 eV either way. Silica's is 9.9 eV against a measured 8.9 (Afanas'ev and Stesmans, 2000), and MgO's barriers on GaN are 2.3 eV for holes and 0.1 for electrons, against a measured 1.2 and 2.8 (Supardan and colleagues, 2019)."], "quench_ps": 13.8, "partly_crystallised": false, "strongest_bragg_peak_of_the_cations": 0.23, "barriers_ev": {"electrons": 0.129, "holes": 1.755}, "r2scan_gap_at_one_k_point_ev": 1.625, "largest_force_left_ev_angstrom": 0.081, "structure_from_learned_potential": {"lattice_angstrom": [[9.228, 5.328, 0.0], [-9.228, 5.328, 0.0], [0.0, 0.0, 44.738]], "sites_fractional": [["Si", 0.0017, 0.5031, 0.6123], ["Si", 0.1657, 0.8346, 0.6129], ["Si", 0.9998, 0.0014, 0.6117], ["Si", 0.1667, 0.3411, 0.6138], ["Si", 0.3374, 0.6706, 0.612], ["Si", 0.336, 0.1709, 0.6128], ["Si", 0.4989, 0.5008, 0.6108], ["Si", 0.6684, 0.8369, 0.6114], ["Si", 0.4977, 0.001, 0.6109], ["Si", 0.6658, 0.3379, 0.6127], ["Si", 0.8343, 0.6701, 0.6125], ["Si", 0.8329, 0.1712, 0.6152], ["C", 0.1689, 0.6691, 0.5986], ["C", 0.3312, 0.0022, 0.5986], ["C", 0.1674, 0.1714, 0.6003], ["C", 0.3329, 0.5023, 0.5981], ["C", 0.5024, 0.8363, 0.5976], ["C", 0.5002, 0.3349, 0.5973], ["C", 0.6679, 0.6694, 0.5985], ["C", 0.8342, 0.0055, 0.599], ["C", 0.6674, 0.1703, 0.5996], ["C", 0.8344, 0.5033, 0.5991], ["C", 1.0, 0.8354, 0.5979], ["C", 0.9982, 0.3346, 0.5992], ["Si", 0.167, 0.667, 0.5564], ["Si", 0.3326, 0.0004, 0.5563], ["Si", 0.167, 0.1678, 0.5569], ["Si", 0.3327, 0.5, 0.5561], ["Si", 0.5003, 0.8335, 0.5558], ["Si", 0.4999, 0.3331, 0.5559], ["Si", 0.6671, 0.6672, 0.5561], ["Si", 0.8334, 0.0015, 0.5564], ["Si", 0.6674, 0.1676, 0.5567], ["Si", 0.8335, 0.5006, 0.5565], ["Si", 1.0, 0.8335, 0.5561], ["Si", 0.9994, 0.3332, 0.5567], ["C", 0.1667, 0.5, 0.5423], ["C", 0.3333, 0.8333, 0.5423], ["C", 0.1667, 1.0, 0.5423], ["C", 0.3333, 0.3333, 0.5423], ["C", 0.5, 0.6667, 0.5423], ["C", 0.5, 0.1667, 0.5423], ["C", 0.6667, 0.5, 0.5423], ["C", 0.8333, 0.8333, 0.5423], ["C", 0.6667, 1.0, 0.5423], ["C", 0.8333, 0.3333, 0.5423], ["C", 0.0, 0.6667, 0.5423], ["C", 0.0, 0.1667, 0.5423], ["Si", 0.1667, 0.5, 0.5], ["Si", 0.3333, 0.8333, 0.5], ["Si", 0.1667, 1.0, 0.5], ["Si", 0.3333, 0.3333, 0.5], ["Si", 0.5, 0.6667, 0.5], ["Si", 0.5, 0.1667, 0.5], ["Si", 0.6667, 0.5, 0.5], ["Si", 0.8333, 0.8333, 0.5], ["Si", 0.6667, 1.0, 0.5], ["Si", 0.8333, 0.3333, 0.5], ["Si", 0.0, 0.6667, 0.5], ["Si", 0.0, 0.1667, 0.5], ["C", 0.1667, 0.6667, 0.4859], ["C", 0.3333, 0.0, 0.4859], ["C", 0.1667, 0.1667, 0.4859], ["C", 0.3333, 0.5, 0.4859], ["C", 0.5, 0.8333, 0.4859], ["C", 0.5, 0.3333, 0.4859], ["C", 0.6667, 0.6667, 0.4859], ["C", 0.8333, 0.0, 0.4859], ["C", 0.6667, 0.1667, 0.4859], ["C", 0.8333, 0.5, 0.4859], ["C", 0.0, 0.8333, 0.4859], ["C", 0.0, 0.3333, 0.4859], ["Si", 0.1667, 0.6667, 0.4437], ["Si", 0.3333, 0.0, 0.4437], ["Si", 0.1667, 0.1667, 0.4437], ["Si", 0.3333, 0.5, 0.4437], ["Si", 0.5, 0.8333, 0.4437], ["Si", 0.5, 0.3333, 0.4437], ["Si", 0.6667, 0.6667, 0.4437], ["Si", 0.8333, 0.0, 0.4437], ["Si", 0.6667, 0.1667, 0.4437], ["Si", 0.8333, 0.5, 0.4437], ["Si", 0.0, 0.8333, 0.4437], ["Si", 0.0, 0.3333, 0.4437], ["C", 1.0, 0.5, 0.4298], ["C", 0.1667, 0.8333, 0.4298], ["C", 0.0, 0.0, 0.4298], ["C", 0.1667, 0.3333, 0.4298], ["C", 0.3333, 0.6667, 0.4298], ["C", 0.3333, 0.1667, 0.4298], ["C", 0.5, 0.5, 0.4298], ["C", 0.6667, 0.8333, 0.4298], ["C", 0.5, 1.0, 0.4298], ["C", 0.6667, 0.3333, 0.4298], ["C", 0.8333, 0.6667, 0.4298], ["C", 0.8333, 0.1667, 0.4298], ["Si", 1.0, 0.5, 0.3874], ["Si", 0.1667, 0.8333, 0.3874], ["Si", 0.0, 0.0, 0.3874], ["Si", 0.1667, 0.3333, 0.3874], ["Si", 0.3333, 0.6667, 0.3874], ["Si", 0.3333, 0.1667, 0.3874], ["Si", 0.5, 0.5, 0.3874], ["Si", 0.6667, 0.8333, 0.3874], ["Si", 0.5, 1.0, 0.3874], ["Si", 0.6667, 0.3333, 0.3874], ["Si", 0.8333, 0.6667, 0.3874], ["Si", 0.8333, 0.1667, 0.3874], ["C", 0.1667, 0.6667, 0.3733], ["C", 0.3333, 0.0, 0.3733], ["C", 0.1667, 0.1667, 0.3733], ["C", 0.3333, 0.5, 0.3733], ["C", 0.5, 0.8333, 0.3733], ["C", 0.5, 0.3333, 0.3733], ["C", 0.6667, 0.6667, 0.3733], ["C", 0.8333, 0.0, 0.3733], ["C", 0.6667, 0.1667, 0.3733], ["C", 0.8333, 0.5, 0.3733], ["C", 0.0, 0.8333, 0.3733], ["C", 0.0, 0.3333, 0.3733], ["H", 0.1667, 0.6667, 0.3494], ["H", 0.3333, 0.0, 0.3494], ["H", 0.1667, 0.1667, 0.3494], ["H", 0.3333, 0.5, 0.3494], ["H", 0.5, 0.8333, 0.3494], ["H", 0.5, 0.3333, 0.3494], ["H", 0.6667, 0.6667, 0.3494], ["H", 0.8333, 0.0, 0.3494], ["H", 0.6667, 0.1667, 0.3494], ["H", 0.8333, 0.5, 0.3494], ["H", 0.0, 0.8333, 0.3494], ["H", 0.0, 0.3333, 0.3494], ["Si", 0.0012, 0.502, 0.0013], ["Si", 0.165, 0.8312, 0.0005], ["Si", 0.9966, 0.0032, 0.9998], ["Si", 0.1652, 0.3327, 0.0013], ["Si", 0.3387, 0.6704, 0.0003], ["Si", 0.3302, 0.166, 0.9999], ["Si", 0.4933, 0.4947, 0.9977], ["Si", 0.6671, 0.8376, 0.9998], ["Si", 0.4981, 0.9995, 0.9998], ["Si", 0.6666, 0.3349, 0.0008], ["Si", 0.8353, 0.6684, 0.9994], ["Si", 0.8328, 0.1694, 0.9995], ["C", 0.1688, 0.6669, 0.0144], ["C", 0.3317, 0.9999, 0.0134], ["C", 0.165, 0.1663, 0.0146], ["C", 0.3328, 0.5002, 0.014], ["C", 0.5021, 0.8363, 0.015], ["C", 0.4988, 0.3332, 0.0136], ["C", 0.6641, 0.6653, 0.0113], ["C", 0.8315, 0.0028, 0.0143], ["C", 0.6655, 0.1671, 0.0138], ["C", 0.8336, 0.502, 0.0146], ["C", 0.9992, 0.8358, 0.0138], ["C", 0.9991, 0.334, 0.0141], ["Si", 0.1672, 0.6666, 0.0564], ["Si", 0.333, 0.0, 0.056], ["Si", 0.1663, 0.1663, 0.0564], ["Si", 0.3336, 0.5001, 0.0561], ["Si", 0.5007, 0.8341, 0.0565], ["Si", 0.4997, 0.3335, 0.056], ["Si", 0.6658, 0.666, 0.0552], ["Si", 0.8328, 0.0006, 0.0563], ["Si", 0.6664, 0.1664, 0.0561], ["Si", 0.8333, 0.5006, 0.0565], ["Si", 0.9998, 0.8339, 0.056], ["Si", 0.9997, 0.3332, 0.0564], ["C", 0.1667, 0.5, 0.0702], ["C", 0.3333, 0.8333, 0.0702], ["C", 0.1667, 1.0, 0.0702], ["C", 0.3333, 0.3333, 0.0702], ["C", 0.5, 0.6667, 0.0702], ["C", 0.5, 0.1667, 0.0702], ["C", 0.6667, 0.5, 0.0702], ["C", 0.8333, 0.8333, 0.0702], ["C", 0.6667, 1.0, 0.0702], ["C", 0.8333, 0.3333, 0.0702], ["C", 0.0, 0.6667, 0.0702], ["C", 0.0, 0.1667, 0.0702], ["Si", 0.1667, 0.5, 0.1126], ["Si", 0.3333, 0.8333, 0.1126], ["Si", 0.1667, 1.0, 0.1126], ["Si", 0.3333, 0.3333, 0.1126], ["Si", 0.5, 0.6667, 0.1126], ["Si", 0.5, 0.1667, 0.1126], ["Si", 0.6667, 0.5, 0.1126], ["Si", 0.8333, 0.8333, 0.1126], ["Si", 0.6667, 1.0, 0.1126], ["Si", 0.8333, 0.3333, 0.1126], ["Si", 0.0, 0.6667, 0.1126], ["Si", 0.0, 0.1667, 0.1126], ["C", 0.1667, 0.6667, 0.1267], ["C", 0.3333, 0.0, 0.1267], ["C", 0.1667, 0.1667, 0.1267], ["C", 0.3333, 0.5, 0.1267], ["C", 0.5, 0.8333, 0.1267], ["C", 0.5, 0.3333, 0.1267], ["C", 0.6667, 0.6667, 0.1267], ["C", 0.8333, 0.0, 0.1267], ["C", 0.6667, 0.1667, 0.1267], ["C", 0.8333, 0.5, 0.1267], ["C", 0.0, 0.8333, 0.1267], ["C", 0.0, 0.3333, 0.1267], ["Si", 0.1667, 0.6667, 0.1689], ["Si", 0.3333, 0.0, 0.1689], ["Si", 0.1667, 0.1667, 0.1689], ["Si", 0.3333, 0.5, 0.1689], ["Si", 0.5, 0.8333, 0.1689], ["Si", 0.5, 0.3333, 0.1689], ["Si", 0.6667, 0.6667, 0.1689], ["Si", 0.8333, 0.0, 0.1689], ["Si", 0.6667, 0.1667, 0.1689], ["Si", 0.8333, 0.5, 0.1689], ["Si", 0.0, 0.8333, 0.1689], ["Si", 0.0, 0.3333, 0.1689], ["C", 1.0, 0.5, 0.1828], ["C", 0.1667, 0.8333, 0.1828], ["C", 0.0, 0.0, 0.1828], ["C", 0.1667, 0.3333, 0.1828], ["C", 0.3333, 0.6667, 0.1828], ["C", 0.3333, 0.1667, 0.1828], ["C", 0.5, 0.5, 0.1828], ["C", 0.6667, 0.8333, 0.1828], ["C", 0.5, 1.0, 0.1828], ["C", 0.6667, 0.3333, 0.1828], ["C", 0.8333, 0.6667, 0.1828], ["C", 0.8333, 0.1667, 0.1828], ["Si", 1.0, 0.5, 0.2251], ["Si", 0.1667, 0.8333, 0.2251], ["Si", 0.0, 0.0, 0.2251], ["Si", 0.1667, 0.3333, 0.2251], ["Si", 0.3333, 0.6667, 0.2251], ["Si", 0.3333, 0.1667, 0.2251], ["Si", 0.5, 0.5, 0.2251], ["Si", 0.6667, 0.8333, 0.2251], ["Si", 0.5, 1.0, 0.2251], ["Si", 0.6667, 0.3333, 0.2251], ["Si", 0.8333, 0.6667, 0.2251], ["Si", 0.8333, 0.1667, 0.2251], ["C", 0.1667, 0.6667, 0.2392], ["C", 0.3333, 0.0, 0.2392], ["C", 0.1667, 0.1667, 0.2392], ["C", 0.3333, 0.5, 0.2392], ["C", 0.5, 0.8333, 0.2392], ["C", 0.5, 0.3333, 0.2392], ["C", 0.6667, 0.6667, 0.2392], ["C", 0.8333, 0.0, 0.2392], ["C", 0.6667, 0.1667, 0.2392], ["C", 0.8333, 0.5, 0.2392], ["C", 0.0, 0.8333, 0.2392], ["C", 0.0, 0.3333, 0.2392], ["H", 0.1667, 0.6667, 0.2631], ["H", 0.3333, 0.0, 0.2631], ["H", 0.1667, 0.1667, 0.2631], ["H", 0.3333, 0.5, 0.2631], ["H", 0.5, 0.8333, 0.2631], ["H", 0.5, 0.3333, 0.2631], ["H", 0.6667, 0.6667, 0.2631], ["H", 0.8333, 0.0, 0.2631], ["H", 0.6667, 0.1667, 0.2631], ["H", 0.8333, 0.5, 0.2631], ["H", 0.0, 0.8333, 0.2631], ["H", 0.0, 0.3333, 0.2631], ["O", 0.5747, 0.6499, 0.8763], ["Ti", 0.9584, 0.8699, 0.8239], ["Ti", 0.1621, 0.2638, 0.8803], ["Ti", 0.8454, 0.0001, 0.9337], ["Ga", 0.0054, 0.6831, 0.6705], ["Ga", 0.4819, 0.3191, 0.8464], ["O", 0.6711, 0.8562, 0.9628], ["Ga", 0.4524, 0.0374, 0.683], ["O", 0.9774, 0.0119, 0.9641], ["O", 0.1264, 0.779, 0.7463], ["O", 0.1755, 0.1419, 0.9113], ["Ti", 0.2349, 0.7168, 0.7225], ["O", 0.896, 0.5027, 0.9152], ["O", 0.7231, 0.2435, 0.9074], ["O", 0.2569, 0.2723, 0.7972], ["O", 0.834, 0.1796, 0.6525], ["O", 0.7627, 0.2449, 0.7278], ["O", 0.4584, 0.9267, 0.8054], ["O", 0.5196, 0.3071, 0.7631], ["O", 0.1679, 0.3251, 0.9644], ["Ti", 0.8497, 0.8643, 0.674], ["O", 0.4607, 0.4625, 0.9614], ["O", 0.4638, 0.02, 0.7447], ["O", 0.5073, 0.4555, 0.7028], ["O", 0.046, 0.9054, 0.8613], ["O", 0.7628, 0.7481, 0.8182], ["O", 0.4875, 0.9805, 0.6468], ["O", 0.9348, 0.5821, 0.8569], ["O", 0.6559, 0.347, 0.6494], ["O", 0.3539, 0.1838, 0.6496], ["Ga", 0.0932, 0.7503, 0.8666], ["O", 0.9339, 0.1474, 0.8991], ["O", 0.5502, 0.5887, 0.7588], ["Ga", 0.0504, 0.6538, 0.7829], ["O", 0.855, 0.6692, 0.9627], ["O", 0.8709, 0.8765, 0.9132], ["Ga", 0.5776, 0.6388, 0.8361], ["O", 0.0616, 0.5936, 0.6997], ["O", 0.3004, 0.3862, 0.7446], ["O", 0.8425, 0.6815, 0.6497], ["O", 0.0944, 0.0671, 0.7372], ["O", 0.8494, 0.9965, 0.699], ["O", 0.0492, 0.8007, 0.8036], ["Ti", 0.8071, 0.1412, 0.6937], ["Ti", 0.3372, 0.7349, 0.8244], ["Ti", 0.4319, 0.3931, 0.778], ["O", 0.9922, 0.5015, 0.9643], ["O", 0.3703, 0.7295, 0.7495], ["Ti", 0.5053, 0.8121, 0.6737], ["O", 0.0672, 0.2792, 0.8462], ["O", 0.8379, 0.186, 0.9625], ["O", 0.2675, 0.8063, 0.8519], ["O", 0.3412, 0.844, 0.6941], ["O", 0.6149, 0.0108, 0.6933], ["O", 0.4904, 0.204, 0.7], ["Ti", 0.014, 0.8744, 0.7381], ["O", 0.5575, 0.731, 0.7012], ["O", 0.6702, 0.9775, 0.9154], ["Ti", 0.5037, 0.8492, 0.9412], ["O", 0.6549, 0.994, 0.8526], ["O", 0.1627, 0.3665, 0.65], ["Ti", 0.9998, 0.6684, 0.9414], ["O", 0.4963, 0.4892, 0.6468], ["Ti", 0.6186, 0.1104, 0.825], ["Ti", 0.7976, 0.4216, 0.876], ["Ti", 0.7578, 0.1137, 0.8826], ["Ga", 0.109, 0.2459, 0.7383], ["Ti", 0.2984, 0.3099, 0.9422], ["O", 0.021, 0.2923, 0.7058], ["O", 0.1939, 0.6331, 0.7997], ["Ti", 0.6791, 0.7613, 0.7788], ["O", 0.4948, 0.1684, 0.833], ["O", 0.0892, 0.7927, 0.908], ["Ga", 0.0598, 0.9495, 0.9026], ["O", 0.3679, 0.6899, 0.9647], ["O", 0.518, 0.7215, 0.8068], ["O", 0.982, 0.0366, 0.8088], ["O", 0.9822, 0.9863, 0.6485], ["O", 0.6761, 0.9102, 0.7621], ["O", 0.6735, 0.8382, 0.6489], ["O", 0.6792, 0.3381, 0.9641], ["Ti", 0.0801, 0.2299, 0.8081], ["O", 0.4916, 0.9885, 0.9632], ["O", 0.0114, 0.2713, 0.7711], ["Ti", 0.1136, 0.454, 0.6803], ["Ti", 0.5034, 0.3477, 0.6693], ["O", 0.8991, 0.4906, 0.7708], ["Ti", 0.8148, 0.3336, 0.9412], ["Ti", 0.5019, 0.9073, 0.7667], ["O", 0.5198, 0.4607, 0.8173], ["Ti", 0.3972, 0.6075, 0.8875], ["O", 0.1498, 0.8054, 0.9645], ["O", 0.4005, 0.7555, 0.9081], ["O", 0.6328, 0.419, 0.8722], ["O", 0.3028, 0.2653, 0.8606], ["O", 0.2801, 0.4201, 0.9063], ["O", 0.3203, 0.1737, 0.9635], ["Ga", 0.8569, 0.3079, 0.7659], ["O", 0.0058, 0.5114, 0.6492], ["O", 0.3253, 0.5881, 0.8512], ["O", 0.1549, 0.8285, 0.649], ["O", 0.7079, 0.1724, 0.7892], ["Ga", 0.5753, 0.2125, 0.7374], ["O", 0.9542, 0.8012, 0.6986], ["O", 0.3592, 0.6789, 0.6484], ["Ti", 0.4419, 0.5528, 0.7225], ["O", 0.7757, 0.262, 0.8531], ["O", 0.271, 0.5551, 0.7045], ["O", 0.854, 0.7955, 0.7594]]}, "structure_after_r2scan": {"lattice_angstrom": [[9.228, 5.328, 0.0], [-9.228, 5.328, 0.0], [0.0, 0.0, 44.738]], "sites_fractional": [["Si", 0.0015, 0.5004, 0.6122], ["Si", 0.1656, 0.8322, 0.613], ["Si", 0.0002, 0.9994, 0.6117], ["Si", 0.1667, 0.3386, 0.6134], ["Si", 0.3375, 0.6684, 0.6119], ["Si", 0.3356, 0.1688, 0.6127], ["Si", 0.4987, 0.498, 0.6111], ["Si", 0.6688, 0.8342, 0.6113], ["Si", 0.4974, 0.9985, 0.611], ["Si", 0.6657, 0.3357, 0.6128], ["Si", 0.8342, 0.6678, 0.6123], ["Si", 0.833, 0.1684, 0.6151], ["C", 0.1689, 0.6672, 0.5986], ["C", 0.3312, 0.0002, 0.5987], ["C", 0.1673, 0.1694, 0.6001], ["C", 0.3333, 0.5004, 0.5981], ["C", 0.5029, 0.8347, 0.5976], ["C", 0.5003, 0.3329, 0.5973], ["C", 0.6673, 0.6668, 0.5985], ["C", 0.8344, 0.0031, 0.5991], ["C", 0.6671, 0.168, 0.5998], ["C", 0.8343, 0.5011, 0.599], ["C", 0.0003, 0.8336, 0.5979], ["C", 0.998, 0.3324, 0.5991], ["Si", 0.1672, 0.6667, 0.5564], ["Si", 0.3325, 1.0, 0.5564], ["Si", 0.167, 0.1674, 0.5568], ["Si", 0.3329, 0.4997, 0.5562], ["Si", 0.5005, 0.8333, 0.5558], ["Si", 0.5, 0.3328, 0.5559], ["Si", 0.6669, 0.6666, 0.5562], ["Si", 0.8334, 0.0011, 0.5565], ["Si", 0.6673, 0.1672, 0.5568], ["Si", 0.8334, 0.5002, 0.5565], ["Si", 0.0, 0.8332, 0.5562], ["Si", 0.9992, 0.3327, 0.5567], ["C", 0.1667, 0.5, 0.5423], ["C", 0.3333, 0.8333, 0.5423], ["C", 0.1667, 1.0, 0.5423], ["C", 0.3333, 0.3333, 0.5423], ["C", 0.5, 0.6667, 0.5423], ["C", 0.5, 0.1667, 0.5423], ["C", 0.6667, 0.5, 0.5423], ["C", 0.8333, 0.8333, 0.5423], ["C", 0.6667, 1.0, 0.5423], ["C", 0.8333, 0.3333, 0.5423], ["C", 0.0, 0.6667, 0.5423], ["C", 0.0, 0.1667, 0.5423], ["Si", 0.1667, 0.5, 0.5], ["Si", 0.3333, 0.8333, 0.5], ["Si", 0.1667, 1.0, 0.5], ["Si", 0.3333, 0.3333, 0.5], ["Si", 0.5, 0.6667, 0.5], ["Si", 0.5, 0.1667, 0.5], ["Si", 0.6667, 0.5, 0.5], ["Si", 0.8333, 0.8333, 0.5], ["Si", 0.6667, 1.0, 0.5], ["Si", 0.8333, 0.3333, 0.5], ["Si", 0.0, 0.6667, 0.5], ["Si", 0.0, 0.1667, 0.5], ["C", 0.1667, 0.6667, 0.4859], ["C", 0.3333, 0.0, 0.4859], ["C", 0.1667, 0.1667, 0.4859], ["C", 0.3333, 0.5, 0.4859], ["C", 0.5, 0.8333, 0.4859], ["C", 0.5, 0.3333, 0.4859], ["C", 0.6667, 0.6667, 0.4859], ["C", 0.8333, 0.0, 0.4859], ["C", 0.6667, 0.1667, 0.4859], ["C", 0.8333, 0.5, 0.4859], ["C", 0.0, 0.8333, 0.4859], ["C", 0.0, 0.3333, 0.4859], ["Si", 0.1667, 0.6667, 0.4437], ["Si", 0.3333, 0.0, 0.4437], ["Si", 0.1667, 0.1667, 0.4437], ["Si", 0.3333, 0.5, 0.4437], ["Si", 0.5, 0.8333, 0.4437], ["Si", 0.5, 0.3333, 0.4437], ["Si", 0.6667, 0.6667, 0.4437], ["Si", 0.8333, 0.0, 0.4437], ["Si", 0.6667, 0.1667, 0.4437], ["Si", 0.8333, 0.5, 0.4437], ["Si", 0.0, 0.8333, 0.4437], ["Si", 0.0, 0.3333, 0.4437], ["C", 1.0, 0.5, 0.4298], ["C", 0.1667, 0.8333, 0.4298], ["C", 0.0, 0.0, 0.4298], ["C", 0.1667, 0.3333, 0.4298], ["C", 0.3333, 0.6667, 0.4298], ["C", 0.3333, 0.1667, 0.4298], ["C", 0.5, 0.5, 0.4298], ["C", 0.6667, 0.8333, 0.4298], ["C", 0.5, 1.0, 0.4298], ["C", 0.6667, 0.3333, 0.4298], ["C", 0.8333, 0.6667, 0.4298], ["C", 0.8333, 0.1667, 0.4298], ["Si", 1.0, 0.5, 0.3874], ["Si", 0.1667, 0.8333, 0.3874], ["Si", 0.0, 0.0, 0.3874], ["Si", 0.1667, 0.3333, 0.3874], ["Si", 0.3333, 0.6667, 0.3874], ["Si", 0.3333, 0.1667, 0.3874], ["Si", 0.5, 0.5, 0.3874], ["Si", 0.6667, 0.8333, 0.3874], ["Si", 0.5, 1.0, 0.3874], ["Si", 0.6667, 0.3333, 0.3874], ["Si", 0.8333, 0.6667, 0.3874], ["Si", 0.8333, 0.1667, 0.3874], ["C", 0.1667, 0.6667, 0.3733], ["C", 0.3333, 0.0, 0.3733], ["C", 0.1667, 0.1667, 0.3733], ["C", 0.3333, 0.5, 0.3733], ["C", 0.5, 0.8333, 0.3733], ["C", 0.5, 0.3333, 0.3733], ["C", 0.6667, 0.6667, 0.3733], ["C", 0.8333, 0.0, 0.3733], ["C", 0.6667, 0.1667, 0.3733], ["C", 0.8333, 0.5, 0.3733], ["C", 0.0, 0.8333, 0.3733], ["C", 0.0, 0.3333, 0.3733], ["H", 0.1667, 0.6667, 0.3494], ["H", 0.3333, 0.0, 0.3494], ["H", 0.1667, 0.1667, 0.3494], ["H", 0.3333, 0.5, 0.3494], ["H", 0.5, 0.8333, 0.3494], ["H", 0.5, 0.3333, 0.3494], ["H", 0.6667, 0.6667, 0.3494], ["H", 0.8333, 0.0, 0.3494], ["H", 0.6667, 0.1667, 0.3494], ["H", 0.8333, 0.5, 0.3494], ["H", 0.0, 0.8333, 0.3494], ["H", 0.0, 0.3333, 0.3494], ["Si", 0.0008, 0.4995, 0.0015], ["Si", 0.1639, 0.8288, 0.0003], ["Si", 0.997, 0.0014, 0.0], ["Si", 0.1656, 0.3313, 0.0012], ["Si", 0.3381, 0.6682, 0.0005], ["Si", 0.3303, 0.164, 0.0001], ["Si", 0.4936, 0.4932, 0.9982], ["Si", 0.6672, 0.8348, 0.0001], ["Si", 0.4981, 0.9974, 0.9997], ["Si", 0.6663, 0.3326, 0.0009], ["Si", 0.835, 0.666, 0.9996], ["Si", 0.8329, 0.1674, 0.9998], ["C", 0.1684, 0.6651, 0.0143], ["C", 0.3313, 0.9977, 0.0132], ["C", 0.1652, 0.1649, 0.0146], ["C", 0.3327, 0.4988, 0.014], ["C", 0.5021, 0.8345, 0.0149], ["C", 0.499, 0.3314, 0.0136], ["C", 0.6643, 0.6635, 0.0115], ["C", 0.8315, 0.0008, 0.0143], ["C", 0.6652, 0.1651, 0.0137], ["C", 0.8332, 0.4998, 0.0146], ["C", 0.9989, 0.8341, 0.0138], ["C", 0.9994, 0.3322, 0.0141], ["Si", 0.1672, 0.6662, 0.0564], ["Si", 0.3329, 0.9995, 0.0559], ["Si", 0.1662, 0.166, 0.0564], ["Si", 0.3334, 0.4998, 0.0561], ["Si", 0.5007, 0.8339, 0.0565], ["Si", 0.4997, 0.3331, 0.056], ["Si", 0.6658, 0.6656, 0.0554], ["Si", 0.8327, 0.0003, 0.0563], ["Si", 0.6662, 0.1658, 0.0561], ["Si", 0.8332, 0.5002, 0.0564], ["Si", 0.9998, 0.8336, 0.056], ["Si", 0.9999, 0.3329, 0.0564], ["C", 0.1667, 0.5, 0.0702], ["C", 0.3333, 0.8333, 0.0702], ["C", 0.1667, 1.0, 0.0702], ["C", 0.3333, 0.3333, 0.0702], ["C", 0.5, 0.6667, 0.0702], ["C", 0.5, 0.1667, 0.0702], ["C", 0.6667, 0.5, 0.0702], ["C", 0.8333, 0.8333, 0.0702], ["C", 0.6667, 1.0, 0.0702], ["C", 0.8333, 0.3333, 0.0702], ["C", 0.0, 0.6667, 0.0702], ["C", 0.0, 0.1667, 0.0702], ["Si", 0.1667, 0.5, 0.1126], ["Si", 0.3333, 0.8333, 0.1126], ["Si", 0.1667, 1.0, 0.1126], ["Si", 0.3333, 0.3333, 0.1126], ["Si", 0.5, 0.6667, 0.1126], ["Si", 0.5, 0.1667, 0.1126], ["Si", 0.6667, 0.5, 0.1126], ["Si", 0.8333, 0.8333, 0.1126], ["Si", 0.6667, 1.0, 0.1126], ["Si", 0.8333, 0.3333, 0.1126], ["Si", 0.0, 0.6667, 0.1126], ["Si", 0.0, 0.1667, 0.1126], ["C", 0.1667, 0.6667, 0.1267], ["C", 0.3333, 0.0, 0.1267], ["C", 0.1667, 0.1667, 0.1267], ["C", 0.3333, 0.5, 0.1267], ["C", 0.5, 0.8333, 0.1267], ["C", 0.5, 0.3333, 0.1267], ["C", 0.6667, 0.6667, 0.1267], ["C", 0.8333, 0.0, 0.1267], ["C", 0.6667, 0.1667, 0.1267], ["C", 0.8333, 0.5, 0.1267], ["C", 0.0, 0.8333, 0.1267], ["C", 0.0, 0.3333, 0.1267], ["Si", 0.1667, 0.6667, 0.1689], ["Si", 0.3333, 0.0, 0.1689], ["Si", 0.1667, 0.1667, 0.1689], ["Si", 0.3333, 0.5, 0.1689], ["Si", 0.5, 0.8333, 0.1689], ["Si", 0.5, 0.3333, 0.1689], ["Si", 0.6667, 0.6667, 0.1689], ["Si", 0.8333, 0.0, 0.1689], ["Si", 0.6667, 0.1667, 0.1689], ["Si", 0.8333, 0.5, 0.1689], ["Si", 0.0, 0.8333, 0.1689], ["Si", 0.0, 0.3333, 0.1689], ["C", 1.0, 0.5, 0.1828], ["C", 0.1667, 0.8333, 0.1828], ["C", 0.0, 0.0, 0.1828], ["C", 0.1667, 0.3333, 0.1828], ["C", 0.3333, 0.6667, 0.1828], ["C", 0.3333, 0.1667, 0.1828], ["C", 0.5, 0.5, 0.1828], ["C", 0.6667, 0.8333, 0.1828], ["C", 0.5, 1.0, 0.1828], ["C", 0.6667, 0.3333, 0.1828], ["C", 0.8333, 0.6667, 0.1828], ["C", 0.8333, 0.1667, 0.1828], ["Si", 1.0, 0.5, 0.2251], ["Si", 0.1667, 0.8333, 0.2251], ["Si", 0.0, 0.0, 0.2251], ["Si", 0.1667, 0.3333, 0.2251], ["Si", 0.3333, 0.6667, 0.2251], ["Si", 0.3333, 0.1667, 0.2251], ["Si", 0.5, 0.5, 0.2251], ["Si", 0.6667, 0.8333, 0.2251], ["Si", 0.5, 1.0, 0.2251], ["Si", 0.6667, 0.3333, 0.2251], ["Si", 0.8333, 0.6667, 0.2251], ["Si", 0.8333, 0.1667, 0.2251], ["C", 0.1667, 0.6667, 0.2392], ["C", 0.3333, 0.0, 0.2392], ["C", 0.1667, 0.1667, 0.2392], ["C", 0.3333, 0.5, 0.2392], ["C", 0.5, 0.8333, 0.2392], ["C", 0.5, 0.3333, 0.2392], ["C", 0.6667, 0.6667, 0.2392], ["C", 0.8333, 0.0, 0.2392], ["C", 0.6667, 0.1667, 0.2392], ["C", 0.8333, 0.5, 0.2392], ["C", 0.0, 0.8333, 0.2392], ["C", 0.0, 0.3333, 0.2392], ["H", 0.1667, 0.6667, 0.2631], ["H", 0.3333, 0.0, 0.2631], ["H", 0.1667, 0.1667, 0.2631], ["H", 0.3333, 0.5, 0.2631], ["H", 0.5, 0.8333, 0.2631], ["H", 0.5, 0.3333, 0.2631], ["H", 0.6667, 0.6667, 0.2631], ["H", 0.8333, 0.0, 0.2631], ["H", 0.6667, 0.1667, 0.2631], ["H", 0.8333, 0.5, 0.2631], ["H", 0.0, 0.8333, 0.2631], ["H", 0.0, 0.3333, 0.2631], ["O", 0.5833, 0.6371, 0.8765], ["Ti", 0.9605, 0.8515, 0.8233], ["Ti", 0.1685, 0.2482, 0.8799], ["Ti", 0.8476, 0.99, 0.9339], ["Ga", 0.0059, 0.6745, 0.6701], ["Ga", 0.4853, 0.3001, 0.8456], ["O", 0.6711, 0.8497, 0.9629], ["Ga", 0.451, 0.026, 0.6832], ["O", 0.9797, 0.0099, 0.9641], ["O", 0.1328, 0.77, 0.7462], ["O", 0.1747, 0.1273, 0.9106], ["Ti", 0.2343, 0.7025, 0.722], ["O", 0.8944, 0.4944, 0.9151], ["O", 0.7259, 0.2348, 0.9072], ["O", 0.2557, 0.2454, 0.7962], ["O", 0.8356, 0.1735, 0.6525], ["O", 0.7641, 0.2319, 0.7278], ["O", 0.4672, 0.9118, 0.8053], ["O", 0.5218, 0.2916, 0.7631], ["O", 0.1703, 0.3236, 0.9643], ["Ti", 0.8539, 0.8578, 0.6733], ["O", 0.462, 0.4619, 0.9617], ["O", 0.4693, 0.0049, 0.7452], ["O", 0.5064, 0.4451, 0.7033], ["O", 0.0442, 0.8876, 0.8609], ["O", 0.7677, 0.7212, 0.8178], ["O", 0.4851, 0.974, 0.6468], ["O", 0.9439, 0.5656, 0.8563], ["O", 0.6557, 0.343, 0.6495], ["O", 0.3516, 0.1806, 0.6495], ["Ga", 0.0966, 0.7363, 0.8669], ["O", 0.9354, 0.1368, 0.8991], ["O", 0.5494, 0.5727, 0.7591], ["Ga", 0.0615, 0.644, 0.7831], ["O", 0.8526, 0.6634, 0.9628], ["O", 0.8729, 0.8649, 0.9137], ["Ga", 0.585, 0.6204, 0.8365], ["O", 0.0609, 0.5833, 0.6995], ["O", 0.2992, 0.3726, 0.7446], ["O", 0.8425, 0.6774, 0.6496], ["O", 0.0963, 0.053, 0.7369], ["O", 0.8473, 0.984, 0.6992], ["O", 0.0608, 0.7904, 0.8037], ["Ti", 0.8074, 0.1302, 0.6936], ["Ti", 0.3458, 0.7255, 0.8259], ["Ti", 0.4296, 0.3734, 0.7778], ["O", 0.9911, 0.4965, 0.9644], ["O", 0.369, 0.7062, 0.7486], ["Ti", 0.5078, 0.8037, 0.6733], ["O", 0.0709, 0.2592, 0.8453], ["O", 0.8383, 0.1827, 0.9626], ["O", 0.2734, 0.7969, 0.8526], ["O", 0.3413, 0.8332, 0.6944], ["O", 0.6147, 0.0001, 0.6929], ["O", 0.4901, 0.1926, 0.7], ["Ti", 0.0162, 0.8607, 0.738], ["O", 0.553, 0.7181, 0.701], ["O", 0.673, 0.9694, 0.9159], ["Ti", 0.505, 0.8432, 0.9418], ["O", 0.661, 0.9804, 0.8527], ["O", 0.1624, 0.36, 0.6497], ["Ti", 0.9967, 0.6603, 0.942], ["O", 0.4961, 0.4836, 0.6472], ["Ti", 0.6277, 0.0971, 0.825], ["Ti", 0.8018, 0.4091, 0.8758], ["Ti", 0.7596, 0.102, 0.8832], ["Ga", 0.1097, 0.2311, 0.7377], ["Ti", 0.3039, 0.3098, 0.9429], ["O", 0.0203, 0.2779, 0.7057], ["O", 0.2068, 0.6262, 0.8], ["Ti", 0.6805, 0.7427, 0.7791], ["O", 0.4992, 0.1504, 0.8324], ["O", 0.0905, 0.7794, 0.9077], ["Ga", 0.0605, 0.9354, 0.9022], ["O", 0.367, 0.6859, 0.9647], ["O", 0.5278, 0.7086, 0.8081], ["O", 0.9745, 0.014, 0.8079], ["O", 0.9856, 0.9843, 0.6486], ["O", 0.6742, 0.8903, 0.7621], ["O", 0.676, 0.8338, 0.6488], ["O", 0.6782, 0.3336, 0.964], ["Ti", 0.0798, 0.2075, 0.8075], ["O", 0.4941, 0.9852, 0.963], ["O", 0.015, 0.2555, 0.7709], ["Ti", 0.1088, 0.4407, 0.68], ["Ti", 0.502, 0.3405, 0.6694], ["O", 0.9161, 0.4827, 0.7686], ["Ti", 0.8132, 0.327, 0.9415], ["Ti", 0.4992, 0.8838, 0.7665], ["O", 0.5164, 0.4419, 0.8168], ["Ti", 0.4065, 0.5969, 0.888], ["O", 0.1464, 0.801, 0.9644], ["O", 0.4092, 0.7449, 0.9079], ["O", 0.6377, 0.4071, 0.8706], ["O", 0.3069, 0.246, 0.86], ["O", 0.286, 0.4068, 0.9054], ["O", 0.3214, 0.1708, 0.9636], ["Ga", 0.8636, 0.2966, 0.7654], ["O", 0.0042, 0.5051, 0.6491], ["O", 0.3312, 0.576, 0.8519], ["O", 0.1546, 0.8231, 0.6492], ["O", 0.7218, 0.1668, 0.7901], ["Ga", 0.576, 0.1971, 0.7371], ["O", 0.9565, 0.7923, 0.6984], ["O", 0.3605, 0.6742, 0.6483], ["Ti", 0.4394, 0.5419, 0.723], ["O", 0.7799, 0.2498, 0.8531], ["O", 0.2668, 0.5386, 0.7037], ["O", 0.8585, 0.7813, 0.76]]}, "definitions": "The barrier for holes is the channel's valence edge less the insulator's, and that for electrons is the insulator's conduction edge less the channel's. By our own rule, the glass's valence edge passes over one filled level for every 20 anions, which in oxides usually puts it 0.2 to 0.7 eV under the highest, and with nitrogen can put it further. Its conduction edge passes over up to as many empty levels that are spread over fewer than ten atoms.", "run_times": ["r²SCAN and HSE06 on the channel's crystal (8 atoms): 8 s on 16 vCPUs (Intel Xeon).", "melt, quench and vibrations of the glass with PET-MAD, 6 runs (114 atoms): 1,503 to 3,183 s each on 4 vCPUs (AMD EPYC, Intel Xeon).", "r²SCAN relaxation of the glass in the DFT code, 6 runs (114 atoms): 190 to 636 s each on 16 vCPUs (AMD EPYC).", "levels of the glass in the DFT code, once with HSE06 and twice with dielectric-dependent PBE0, 6 runs (114 atoms): 344 to 808 s each on 16 vCPUs (AMD EPYC).", "melt and quench of the insulator on the channel with PET-MAD, 10 runs (277 atoms): 732 to 2,500 s each on 16 vCPUs (AMD EPYC, Intel Xeon).", "r²SCAN relaxation of the stack in the DFT code, 10 runs (373 atoms): 135 to 520 s each on 16 vCPUs (AMD EPYC, Intel Xeon)."]}